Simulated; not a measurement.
{"material": "Mg(0001) on Al-ended Ti₂AlC(0001) (211 MAX structure)", "family": "metal films on conducting carbides and nitrides", "design": {"metal": "Mg(0001)", "substrate": "Ti2AlC(0001):Al"}, "interface": "Mg(0001) on Al-ended Ti₂AlC(0001) (211 MAX structure)", "metal_structure": "hcp", "model": "A clean film on a clean face, at 0 K. It is strained to a common cell with at least six of its atoms to a layer, and never to a smaller one or a multiple of that, even where the two lattices match, so it usually meets the face at many different sites. The work of adhesion is the work to part them, or twice the metal's surface energy if that is less. The contact angle follows from it by the Young–Dupré equation.", "method": "r²SCAN+rVV10 with PAW at 450 eV, in the DFT code. The learned potential PET-MAD searched for the face's reconstruction and the film's placing, and DFT relaxed the lowest that it found, with the ceramic's lower half held and the film's outer layers rigid. There is no dipole correction. Each material's crystal and surface energy, and an insulator's band edges, were calculated once beforehand, and aren't among this design's timed runs.", "check_against_measurements": {"summary": "The work of adhesion was compared with published wetting, mostly read at second hand (Samsonov 1980, Xiao 1996, Nicholas 1998, Frage 2002, and others). Nearly all is of liquid drops, whose works were divided by 0.78, the median ratio of the liquids' measured tensions to the calculated surface energies. Only six pairs on these crystals were scored, too few for a verdict. Changes between Ag, Cu, Co and Ni on TiN were 0.89 J/m² off, against 1.68 for predicting none. The one change of substrate was 2.7 J/m² off, against a single doubtful angle for Co on ZrN, so the least change is supported only for a change of metal. On TiN and TiC, Ag, Cu, Co and Sn came out 0.5 to 1.2 J/m² too high. Pairs that reacted in the laboratory or were disputed were left out, though some are allowed here, such as Co on TiC. The angle was not scored, and the height is unchecked. Those six are all on the rock salt structure. Two that were found later, Cu on Mo₂C and Ag on Ti₂SnC, were missed by 0.1 and 0.2 J/m². The second was calculated to wet fully, so its value is just twice silver's surface energy. The other structures are unchecked, as are films of Sb, Bi and compounds.", "properties": {"work of adhesion": {"bar": "missed, with an error in a change of 1.30 J/m² where at most 0.45 was allowed, on 4 independent changes where 8 were needed", "least_change_taken_as_resolved": "1.5 J/m²"}}}, "known_limit": "The work to part is the strained film's, while the metal's surface energy is the unstrained one. The contact angle, the cap on the work of adhesion and any interface energy therefore mix the two, and may be biased where the strain changes the film's area by over 5%, as it does in this cell. The size of that bias wasn't calculated.", "warnings": ["This face's ending names its highest atoms, or an ionic crystal's highest cation, which needn't make up its whole outer plane."], "work_of_adhesion_J_per_m2": 1.33, "work_to_part_J_per_m2": 1.59, "work_to_part_before_sides_relax_J_per_m2": 1.66, "work_to_part_by_PET_MAD_J_per_m2": 1.53, "given_back_as_sides_relax_J_per_m2": {"film": 0.04, "ceramic": 0.02}, "contact_angle_degrees": 0, "metal_surface_energy_J_per_m2": 0.66, "ceramic_surface_energy_mean_of_both_faces_J_per_m2": 2.33, "first_layer_above_highest_ceramic_atom_angstrom": 2.48, "first_layer_to_nearest_ceramic_atom": {"Mg–Al": {"least_angstrom": 2.74, "mean_angstrom": 2.8, "film_atoms": 7, "film_atoms_near_the_least": 7, "near_means_within_angstrom": 0.35}, "Mg–Ti": {"least_angstrom": 4.68, "mean_angstrom": 4.87, "film_atoms": 7, "film_atoms_near_the_least": 6, "near_means_within_angstrom": 0.35}, "Mg–C": {"least_angstrom": 5.86, "mean_angstrom": 5.99, "film_atoms": 7, "film_atoms_near_the_least": 6, "near_means_within_angstrom": 0.35}}, "in_the_top_angstrom_of_a_cell_of_the_bare_face": "1 Al", "area_angstrom2": 56.4, "film_principal_strains": [-0.0422, -0.0422], "angle_as_laid_between_film_shortest_in_plane_bond_and_face_shortest_repeat_degrees": 21.8, "k_mesh": [4, 4, 1], "crystals": ["Ti₂AlC is indexed in P63/mmc, with a = 3.049 Å, c = 13.687 Å, as DFT relaxed it. It started from the Materials Project's entry mp-12990, which PET-MAD relaxed first."], "structure_relaxed_by_PET_MAD": {"cell_angstrom": [[-1.525, 7.923, 0.0], [-7.624, 2.641, 0.0], [0.0, 0.0, 32.727]], "elements": ["Al", "Al", "Al", "Al", "Al", "Al", "Al", "Ti", "Ti", "Ti", "Ti", "Ti", "Ti", "Ti", "C", "C", "C", "C", "C", "C", "C", "Ti", "Ti", "Ti", "Ti", "Ti", "Ti", "Ti", "Al", "Al", "Al", "Al", "Al", "Al", "Al", "Ti", "Ti", "Ti", "Ti", "Ti", "Ti", "Ti", "C", "C", "C", "C", "C", "C", "C", "Ti", "Ti", "Ti", "Ti", "Ti", "Ti", "Ti", "Mg", "Mg", "Mg", "Mg", "Mg", "Mg", "Mg", "Mg", "Mg", "Mg", "Mg", "Mg", "Mg", "Mg", "Mg", "Mg", "Mg", "Mg", "Mg", "Mg", "Mg", "Mg", "Mg", "Mg", "Mg", "Mg", "Mg", "Mg"], "positions_angstrom": [[-3.159, 3.426, 16.876], [-7.638, 6.215, 16.883], [-1.44, 0.868, 16.892], [-6.183, 3.601, 16.879], [-1.488, 6.04, 16.895], [-6.075, 8.84, 16.9], [-4.516, 6.202, 16.848], [-1.542, 4.388, 14.639], [-6.1, 7.046, 14.64], [-7.628, 4.413, 14.637], [-4.584, 4.402, 14.636], [-7.627, 9.685, 14.645], [-3.046, 1.746, 14.64], [-3.036, 7.037, 14.639], [-7.628, 7.921, 13.485], [-4.573, 7.916, 13.48], [-6.1, 5.284, 13.476], [-3.054, 5.278, 13.478], [-4.578, 2.636, 13.482], [-1.53, 2.638, 13.474], [0.003, -0.001, 13.479], [-3.055, 3.516, 12.329], [-7.626, 6.162, 12.33], [-1.525, 0.876, 12.329], [-6.101, 3.519, 12.33], [-1.525, 6.158, 12.331], [-6.102, 8.8, 12.332], [-4.575, 6.16, 12.328], [-1.525, 4.401, 10.059], [-6.099, 7.042, 10.059], [-7.624, 4.401, 10.059], [-4.574, 4.401, 10.059], [-7.624, 9.683, 10.059], [-3.049, 1.761, 10.059], [-3.049, 7.042, 10.059], [-3.05, 3.52, 7.792], [-7.624, 6.161, 7.792], [-1.525, 0.88, 7.792], [-6.1, 3.52, 7.792], [-1.525, 6.161, 7.792], [-6.1, 8.802, 7.792], [-4.575, 6.161, 7.792], [-7.624, 7.922, 6.618], [-4.575, 7.922, 6.618], [-6.099, 5.281, 6.618], [-3.05, 5.281, 6.618], [-4.575, 2.641, 6.618], [-1.525, 2.641, 6.618], [-1.525, 7.922, 6.618], [-1.525, 4.401, 5.5], [-6.099, 7.042, 5.5], [-7.624, 4.401, 5.5], [-4.575, 4.401, 5.5], [-7.624, 9.683, 5.5], [-3.05, 1.761, 5.5], [-3.05, 7.042, 5.5], [-9.12, 12.729, 19.331], [-7.192, 7.871, 19.342], [-6.64, 10.879, 19.364], [-6.339, 13.891, 19.581], [-4.378, 9.05, 19.335], [-11.448, 14.771, 19.384], [-9.636, 9.853, 19.368], [-8.454, 11.169, 21.987], [-8.069, 14.179, 22.04], [-6.076, 9.258, 21.992], [-5.626, 12.278, 22.049], [-3.683, 7.4, 22.038], [-10.869, 13.045, 21.981], [-8.916, 8.168, 22.001], [-9.128, 12.8, 24.665], [-7.168, 7.896, 24.665], [-6.732, 10.914, 24.665], [-6.296, 13.932, 24.665], [-4.336, 9.028, 24.665], [-11.524, 14.687, 24.665], [-9.564, 9.782, 24.665], [-8.475, 11.166, 27.227], [-8.039, 14.184, 27.227], [-6.079, 9.279, 27.227], [-5.643, 12.297, 27.227], [-3.683, 7.393, 27.227], [-10.871, 13.052, 27.227], [-8.91, 8.148, 27.227]]}, "structure_relaxed_by_DFT": {"cell_angstrom": [[-1.525, 7.923, 0.0], [-7.624, 2.641, 0.0], [0.0, 0.0, 32.727]], "elements": ["Al", "Al", "Al", "Al", "Al", "Al", "Al", "Ti", "Ti", "Ti", "Ti", "Ti", "Ti", "Ti", "C", "C", "C", "C", "C", "C", "C", "Ti", "Ti", "Ti", "Ti", "Ti", "Ti", "Ti", "Al", "Al", "Al", "Al", "Al", "Al", "Al", "Ti", "Ti", "Ti", "Ti", "Ti", "Ti", "Ti", "C", "C", "C", "C", "C", "C", "C", "Ti", "Ti", "Ti", "Ti", "Ti", "Ti", "Ti", "Mg", "Mg", "Mg", "Mg", "Mg", "Mg", "Mg", "Mg", "Mg", "Mg", "Mg", "Mg", "Mg", "Mg", "Mg", "Mg", "Mg", "Mg", "Mg", "Mg", "Mg", "Mg", "Mg", "Mg", "Mg", "Mg", "Mg", "Mg"], "positions_angstrom": [[-3.187, 3.434, 16.874], [-7.616, 6.231, 16.878], [-1.427, 0.86, 16.88], [-6.16, 3.606, 16.871], [-1.477, 6.055, 16.884], [-6.099, 8.837, 16.89], [-4.499, 6.216, 16.854], [-1.54, 4.39, 14.633], [-6.097, 7.044, 14.632], [-7.623, 4.413, 14.628], [-4.579, 4.406, 14.626], [-7.624, 9.688, 14.638], [-3.044, 1.746, 14.635], [-3.035, 7.04, 14.628], [-7.629, 7.923, 13.494], [-4.57, 7.918, 13.486], [-6.1, 5.287, 13.481], [-3.051, 5.28, 13.484], [-4.574, 2.638, 13.49], [-1.529, 2.638, 13.483], [0.005, 0.004, 13.485], [-3.053, 3.519, 12.338], [-7.626, 6.166, 12.338], [-1.524, 0.879, 12.337], [-6.097, 3.522, 12.338], [-1.523, 6.161, 12.339], [-6.1, 8.802, 12.341], [-4.573, 6.163, 12.335], [-1.525, 4.401, 10.059], [-6.099, 7.042, 10.059], [-7.624, 4.401, 10.059], [-4.574, 4.401, 10.059], [-7.624, 9.683, 10.059], [-3.049, 1.761, 10.059], [-3.049, 7.042, 10.059], [-3.05, 3.52, 7.792], [-7.624, 6.161, 7.792], [-1.525, 0.88, 7.792], [-6.1, 3.52, 7.792], [-1.525, 6.161, 7.792], [-6.1, 8.802, 7.792], [-4.575, 6.161, 7.792], [-7.624, 7.922, 6.618], [-4.575, 7.922, 6.618], [-6.099, 5.281, 6.618], [-3.05, 5.281, 6.618], [-4.575, 2.641, 6.618], [-1.525, 2.641, 6.618], [-1.525, 7.922, 6.618], [-1.525, 4.401, 5.5], [-6.099, 7.042, 5.5], [-7.624, 4.401, 5.5], [-4.575, 4.401, 5.5], [-7.624, 9.683, 5.5], [-3.05, 1.761, 5.5], [-3.05, 7.042, 5.5], [-9.128, 12.709, 19.297], [-7.194, 7.866, 19.341], [-6.632, 10.876, 19.363], [-6.359, 13.874, 19.565], [-4.392, 9.045, 19.3], [-11.444, 14.78, 19.363], [-9.669, 9.847, 19.351], [-8.453, 11.175, 21.959], [-8.075, 14.181, 22.008], [-6.079, 9.256, 21.969], [-5.628, 12.284, 22.018], [-3.694, 7.404, 22.004], [-10.876, 13.049, 21.944], [-8.928, 8.172, 21.979], [-9.122, 12.801, 24.601], [-7.162, 7.897, 24.601], [-6.726, 10.915, 24.601], [-6.291, 13.933, 24.601], [-4.33, 9.028, 24.601], [-11.518, 14.688, 24.601], [-9.558, 9.783, 24.601], [-8.469, 11.166, 27.164], [-8.033, 14.185, 27.164], [-6.073, 9.28, 27.164], [-5.637, 12.298, 27.164], [-3.677, 7.394, 27.164], [-10.865, 13.053, 27.164], [-8.905, 8.148, 27.164]]}, "work_of_adhesion_is_capped": "The calculated work to part is larger than the metal's own work of cohesion, so the work of adhesion is the latter. The work to part is the interface's, and a margin of under about 0.1 J/m² doesn't settle which would break first.", "run_times": ["search of a film's placings with PET-MAD (84 atoms): 31 s on 16 vCPUs (AMD EPYC).", "r²SCAN+rVV10 relaxation of a slab, 5 runs (28 to 84 atoms): 20 to 143 s each on 16 vCPUs (AMD EPYC)."]}